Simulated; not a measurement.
{"step": "CH3CH2CH2CH* → CH3CH2CH2C* + H*", "face": "NiAl(110)", "about": "Part of a network of reactions for the thermal atomic layer deposition of NiAl on itself. The slab was cut from the crystal at rev-vdW-DF2's lattice (a = 2.881 Å), and is 6.2 Å thick, with its lowest 50% of atoms held and Al and Ni outermost. In rev-vdW-DF2 it had the lowest surface energy of 8 endings of 5 low-index faces that aren't polar, each in its smallest cell, at chemical potentials midway between those of the film's equilibria with its two neighbouring solids. In rev-vdW-DF2's tests of this slab with Cl, CO and an adatom, a finer k-mesh than the energies' moved an energy of adsorption by up to 0.02 eV (1.2%), a wider cell (where the site was the same) by 0.01 eV (1.1%), and more held layers by 0.04 eV (2.9%), where the percentages are of those energies' mean size.", "method": "Plane-wave PAW DFT in our DFT code. rev-vdW-DF2 made the structures and vibrations, from starts that learned potentials proposed, and r²SCAN+rVV10, optB88-vdW and RPBE are single points on those structures. optB88-vdW is close kin to rev-vdW-DF2, so their agreement shows little, and RPBE has no dispersion, so it binds large fragments too weakly. A star marks what is adsorbed. Each fragment is alone in its cell on a clean face, where a film that grows is crowded and rough. Energies are electronic, with no zero-point energy unless they say so. The slab is Al32Ni32, with its lowest 32 atoms held, in a cell of 0.94 nm² by 25 Å, with a dipole correction. Its k-mesh is 2×2 shifted for structures and 3×3 for energies, which are extrapolated from a Gaussian smearing of 0.2 eV. Each energy had a search for lower electronic states. rev-vdW-DF2's also tested for a magnet, and the other methods have spin only where it found one. Wavenumbers are with the slab held still, so by the reduced mass the stretch of a bond to one of its atoms is too low, by up to about half where that atom is much the lighter. Reactants and products are each at their lowest found, and apart, from runs that aren't among those timed here. Atoms count as bonded within 1.22 times the sum of their covalent radii plus 0.1 Å, and hollows of different stacking aren't told apart.", "search": "The learned potential PET-MAD began 18 scans and 40 guesses with the bonds half made, and refined the lowest, which it also tried at 24 other places. Another learned potential climbed from 32 copies of the lowest tops. DFT tried 4 of the lowest paths, and a lower one may exist. Moves between sites and conformers are taken to be faster than the step. One calculator jumped between all these structures, which is the likely cause of any warning on its trajectory's energy.", "known_errors": ["Against 15 barriers of small molecules on Ru, Rh, Ir and NiAl, derived from measurements (three are those of functionals that match molecular beams, one of them RPBE), the mean absolute error was 0.41 eV (46% of the mean size) in rev-vdW-DF2, 0.50 (55%) in r²SCAN+rVV10, 0.35 (39%) in optB88-vdW and 0.16 (18%) in RPBE. On average rev-vdW-DF2 put the 7 from the gas 0.56 eV (77%) too low, the 5 splittings on the surface 0.29 eV (31%) too low and the 3 recombinations 0.28 eV (22%) too high. In rev-vdW-DF2, 29 differences between them of over 0.2 eV (0.87 on average) were 58% off, and 86% had the right sign. So rev-vdW-DF2 missed our pass mark (0.2 eV and 25%, with differences under 50% off and 85% right in sign). RPBE met it. Trends between faces are barely tested. No measured case had a halogen, a precursor or a large ligand, or was on Mo or a silicide.", "A random 162 steps were searched again on PET-MAD alone, about three times as hard and from another seed. In rev-vdW-DF2 its top was over 0.1 eV lower (about 14% of a typical barrier) in 24, and that much higher in 11. Only 10 of the lower ones were converged saddles that lead to the products, and those were at most 0.5 eV lower.", "As a test of the program alone, VASP made r²SCAN+rVV10 single points on the same structures for 1099 steps of smaller fragments without spin. Its barriers differed from our DFT code's by a mean 0.004 eV (0.6% of their mean size), and by at most 0.03."], "outcome": "The top is a saddle that was converged on DFT's forces, with a negative curvature along its mode. DFT relaxations from its two sides gave the structures before and after it. Those could stop at 0.05 eV/Å, so either may be a shelf and no true minimum.", "top_above_the_reactants_eV": {"rev-vdW-DF2": 0.35, "r²SCAN+rVV10": 0.32, "optB88-vdW": 0.41, "RPBE": 0.31, "range": "0.10 eV, 29% of their mean size (0.09 eV without RPBE)"}, "reaction_energy_eV": {"rev-vdW-DF2": -0.34, "r²SCAN+rVV10": -0.42, "optB88-vdW": -0.29, "RPBE": -0.37, "range": "0.13 eV, 37% of their mean size (0.13 eV without RPBE)", "signs": "agree"}, "rates": {"about": "By transition-state theory, at kT/h over the highest in free energy of the top and the two sides, with no tunnelling, diffusion or count of equivalent paths. Where two fragments meet, a constant is per site, and is to be multiplied by both coverages. The adsorbate's atoms vibrate harmonically on a rigid slab, with imaginary modes and those under 50 cm⁻¹ raised to that, which understates the entropy of what is loosely bound.", "°C": [200, 300, 400], "forward": {"rev-vdW-DF2_zero_point_change_to_the_top_eV": -0.12, "rev-vdW-DF2_prefactor_over_the_top_at_300_°C_per_s": "2.0e+13", "log10_rate_constant_per_s": {"rev-vdW-DF2": [10.8, 11.3, 11.7], "r²SCAN+rVV10": [11.0, 11.5, 11.8], "optB88-vdW": [10.1, 10.7, 11.2], "RPBE": [11.2, 11.6, 12.0], "range": [1.1, 0.9, 0.8], "range_without_RPBE": [0.9, 0.8, 0.6]}}, "backward": {"rev-vdW-DF2_zero_point_change_to_the_top_eV": -0.01, "rev-vdW-DF2_prefactor_over_the_top_at_300_°C_per_s": "2.3e+13", "log10_rate_constant_per_s": {"rev-vdW-DF2": [6.1, 7.5, 8.4], "r²SCAN+rVV10": [5.5, 6.9, 8.0], "optB88-vdW": [5.9, 7.3, 8.3], "RPBE": [6.3, 7.6, 8.5], "range": [0.8, 0.7, 0.5], "range_without_RPBE": [0.6, 0.6, 0.4]}}}, "in_rev-vdW-DF2": {"apart": {"CH3CH2CH2CH*": "C to 1 Al and 2 Ni; H to 1 Ni", "CH3CH2CH2C*": "C to 2 Al and 2 Ni", "H*": "H to 1 Al and 2 Ni"}, "along_the_path": {"before": {"eV_against_the_top_on_the_structures_mesh": -0.33, "parting_C1–H2_Å": 1.16, "bonded": "C to 1 Al and 2 Ni; H to 1 Ni"}, "top": {"eV_against_the_top_on_the_structures_mesh": 0.0, "parting_C1–H2_Å": 1.58, "bonded": "C to 2 Al and 2 Ni; H to 1 Ni"}, "after": {"eV_against_the_top_on_the_structures_mesh": -0.7, "parting_C1–H2_Å": 3.09, "bonded": "C to 2 Al and 2 Ni; H to 2 Ni"}}, "at_the_top": {"bonds_to_the_slab_Å": {"C1–Ni(s)": [1.98, 2.0], "C1–Al(s)": [2.21, 2.21], "H2–Ni(s)": [1.48]}, "own_bonds_Å": {"C1–C3": 1.54, "C3–C6": 1.53, "C6–C9": 1.53}, "bader_charge_e": -1.15, "bader_charges_e": {"C1": -1.18, "C3": 0.05, "C6": 0.05, "C9": 0.03}, "work_function_eV": {"clean": 4.89, "with_it": 4.41}, "d_band_centre_of_the_bonded_atoms_when_clean_eV": -1.53, "largest_move_of_a_slab_atom_Å": 0.28, "wavenumbers_cm-1": "733i 26 46 90 148 182 234 262 267 337 448 560 724 857 865 972 1031 1060 1072 1214 1246 1274 1314 1363 1407 1427 1448 1452 2027 2869 2881 2915 2935 2939 3001 3011", "structure_Å": "C1 0.00 0.00 1.04; H2 0.81 1.30 1.44; C3 -0.19 -0.28 2.55; H4 -0.84 -1.16 2.66; H5 -0.72 0.57 3.02; C6 1.12 -0.53 3.31; H7 1.66 -1.37 2.82; H8 1.77 0.35 3.21; C9 0.88 -0.85 4.78; H10 0.37 -0.02 5.29; H11 1.83 -1.04 5.30; H12 0.26 -1.75 4.90; Al(s) 1.58 -1.17 0.03; Al(s) -1.63 1.10 0.03; Ni(s) -0.96 -1.36 -0.07; Ni(s) 0.97 1.35 -0.03"}}, "run_times": ["a search for a fragment's poses with the learned potential PET-MAD (76 atoms): 466 s on 16 vCPUs (AMD EPYC).", "a search for a step's saddles with the learned potential PET-MAD (76 atoms): 469 s on 16 vCPUs (AMD EPYC).", "rev-vdW-DF2 search for a saddle and its ends in our DFT code, with the learned potential PET-MAD choosing the steps, 2 runs (76 atoms): 312 to 708 s each on 16 vCPUs (AMD EPYC).", "rev-vdW-DF2 relaxation of a slab in our DFT code (64 atoms): 23 s on 16 vCPUs (AMD EPYC).", "rev-vdW-DF2 single point on a slab in our DFT code, with a search for lower electronic states, 3 runs (64 to 76 atoms): 12 to 186 s each on 16 vCPUs (AMD EPYC).", "r²SCAN+rVV10 single point on a slab in our DFT code, with a search for lower electronic states, 2 runs (64 to 76 atoms): 68 to 150 s each on 16 vCPUs (AMD EPYC).", "optB88-vdW single point on a slab in our DFT code, with a search for lower electronic states, 2 runs (64 to 76 atoms): 25 to 49 s each on 16 vCPUs (AMD EPYC).", "RPBE single point on a slab in our DFT code, with a search for lower electronic states, 2 runs (64 to 76 atoms): 17 to 32 s each on 16 vCPUs (AMD EPYC).", "searches for saddles and their ends with a learned potential, and not DFT (76 atoms): 16 s on one shared H100.", "rev-vdW-DF2 force constants of an adsorbate by finite differences in our DFT code, 2 runs (76 atoms): 426 to 448 s each on 16 vCPUs (AMD EPYC)."]}